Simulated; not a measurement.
{"film": "amorphous In–Ga–Mg oxide (In:Ga:Mg = 1:1:1)", "defect": "one H in an oxygen vacancy", "series": "Single H atoms in oxygen vacancies in amorphous In–Ga–Mg oxide (In:Ga:Mg = 1:1:1), from site to site", "method": "Plane-wave PAW DFT in our DFT code, at the one k-point (¼, ¼, ¼) and at the film's own fixed lattice. r²SCAN found the structures, with the middle of a smooth cutoff at 330 eV in the searches and then at 540 eV. HSE06, DD-PBE0 and HISS are single points at those structures, at 510 eV. DD-PBE0 has 1/ε∞ = 0.3 of exact exchange, by the film's calculated ε∞, and HISS is a double range-separated hybrid. An even number of electrons was relaxed without spin, and then tested for a lower magnetic state in r²SCAN, but in the hybrids only at saddles with a narrow gap. \"HSE06, relaxed\" is no single point, but has each structure converged again in HSE06. At each charge DFT relaxed starting structures about the site, and for a full shell that stayed there a learned potential proposed more. The lowest form at the site was taken, which needn't be the lowest in the cell. Where hops were searched, it then settled, step by step, into any lower minimum that it reaches with its electrons kept, either over less than 0.2 eV or, if that minimum is no hop away, by a way no higher than its lowest hop. Values are for the settled form unless they say otherwise. Only forms with the H on metal were searched, and a hydroxyl beside trapped electrons may lie lower, as one did by 1.1 eV in r²SCAN in a cell of amorphous SnO₂. Further electrons count as the defect's if a metal within 4.2 Å of the H has a good share of them, so their trap may be a new bond beside it. Some starts at −1 moved metals, an O or the H by 1 to 3 Å to make room for one, and how fast such a form arises is unknown. The learned potential followed up only the first round of those starts, and only where that gave a new or lower form. A formation energy has the Fermi level at the conduction edge, counts O from ½O₂ and H from ½H₂ at rest, and has Kumagai and Oba's correction for a charge's images. A level (q/q′) is the Fermi level at which those charges tie. Levels are counted from the same method's conduction edge in the perfect cell, with its atoms at rest, so a negative one is in the gap and a positive one in the band. That edge is at Γ, from a 2×2×2 mesh. Electrons that spread over more than a quarter of the atoms are the band's, and give no value. Atoms' shares and charges, lengths and harmonic wavenumbers are r²SCAN's. A free energy adds the ideal gas and three modes for each atom that comes or goes, and no other change in the film's vibrations or edges. To see whether the glass itself had relaxed, each full shell's form was undone, with any missing O put back in the best of up to 25 holes. A form one hop away wasn't, and may include such a gain. It's the end of one of the lowest few hops, and others may end lower. A metal counts as bonded to O and to H within 2.65 and 2.45 Å for In, 2.35 and 2.2 Å for Ga and 2.65 and 2.45 Å for Mg. A bond to O is broken or made if it passes that by 0.15 Å on both sides. Coordinates are in Å from the O, the vacant site, the H or the middle of two H.", "film's_making": "The film is modelled by 6 cubic and periodic cells of 154 atoms, with no surface and no hydrogen of their own. They're fully oxidised (In at +3, Ga at +3, Mg at +2), so no cation dopes them, and they have no carriers. A learned potential cooled each from a melt, at 30 K/ps from 1,900 to 700 K, at no pressure. Its cations began mixed at random, and cells so small can't show whether they would separate. r²SCAN relaxed the cells to zero pressure, though a cube keeps a shear stress, mostly of 1 to 2 GPa, and aged them: it put a vacancy (neutral, and +2) or a proton at each O, or a hydride beside each metal atom, relaxed, undid that and relaxed again, and kept forms that were over 0.04 eV lower with no O–O or metal–metal bond. A wider search can still find lower ones. A sputtered or ALD film isn't made so, and its structure may differ.", "known_errors": "A random sample of defects was repeated, across some tens of amorphous oxides of In or Sn with various other cations. At the same structures, 34 r²SCAN levels differed in VASP by 0.03 eV, and 70 formation energies by 0.05 (root mean squares; 2 and 4% of the gap). From each method's conduction edge, 136 levels lay on average 0.53 eV higher in r²SCAN than in the RPA with G₀W₀'s edge, and 0.38 higher in HSE06 (20 and 14% of G₀W₀'s gap). DD-PBE0's and HISS's differed from the RPA's by 2 and 4% of it (root mean squares), though their gaps are 19 and 23% wider. None of those was a one-electron level, or that of a hydroxyl's own search. The following tests are of the same methods in amorphous In–Ga–Zn oxides, and not in this film. At 34 sites r²SCAN's search was repeated with twice the effort and another seed. Of their 60 forms, 49 kept their energy within 0.05 eV. Seven came out lower, by up to 0.4 eV (about 30% of r²SCAN's gap), and four higher, by up to 0.75. Forms in five compositions were relaxed again in cells eight times as large, in r²SCAN at the lower cutoff and with no new search. Some bare vacancies then gave their electrons to the band, and fell by 0.4 to 1.5 eV (30% of r²SCAN's gap or more), so the small cell can hold forms that a film wouldn't. They were all three neutral ones whose filled level lay within 0.3 eV of the conduction edge, three of 13 from there to 0.7, and seven of nine at +1 within 0.6, but none of 13 deeper forms. With electrons kept at the defect, 39 levels moved by 0.05 eV (root mean square; 4% of that gap), and 81 formation energies by 0.06, but 20 others, in which more than five atoms move over 0.5 Å, by 0.18 (15%). Those tests were made before starts that rearrange the film were added at −1. With about twice the starts, that form's energy then stayed within 0.05 eV at 11 of 16 sites, fell at two, by up to 0.7 eV (about half of r²SCAN's gap), and rose at three, by up to 0.5. In cells eight times as large, 20 forms with two electrons trapped beside one H were relaxed again too. Five of the nine whose filled level lay over r²SCAN's conduction edge or within 0.3 eV of it gave them to the band, but none of 11 deeper ones. With their electrons kept, their levels moved by 0.05 eV (root mean square; 3% of r²SCAN's gap).", "lab_check": "Nothing that this method gives for defects in this film has been checked against measurements. Against six measured amorphous oxides with Sn or Mg, HSE06's gaps were on average 31% too narrow, and HISS's and DD-PBE0's 12 and 15% off (root mean squares). What follows is of the same method in oxides of In, Ga and Zn alone. We found no measured thermodynamic level or formation energy of this defect in an amorphous film, so those and their trends with composition are unchecked. In crystalline ZnO, r²SCAN makes H on an O site a shallow donor, as is observed. Five of hydrogen's harmonic wavenumbers in crystalline ZnO and In₂O₃ were 5.3% from measured ones in r²SCAN (root mean square, with the stretches' anharmonicity taken out), which just misses our bar of 5%. This defect's two were 8% low and 5% high. HSE06's gap of amorphous InGaZnO₄ is 21% under measured ones, and DD-PBE0's and HISS's are 8 to 9% over.", "cell": {"atoms": "In22 Ga22 Mg22 O88", "side_Å": 12.46, "film's_density_g/cm³": 5.2}, "site": "cell 4, site 123 (In2GaMg), an O that was chosen at random, apart from its cell's others", "that_O_in_the_perfect_film": {"its_metals_(and_how_many_O_each_has)": "Ga at 2.08 Å (5 O), In at 2.08 Å (4 O), Mg at 2.20 Å (5 O), In at 2.21 Å (5 O)", "Bader_charge_e": -1.34, "electron's_potential_energy_over_the_mean_at_O_eV": -0.42, "atoms_within_3.5_Å_xyz": "O 0.00 0.00 0.00; Ga -1.76 0.03 -1.10; In 0.71 1.67 1.01; Mg 1.64 -1.42 -0.40; In -0.76 -1.38 1.55; O 1.35 -1.55 1.61; O -2.21 -1.42 0.03; O -1.46 1.86 -1.30; O -0.95 -0.46 -2.73; Ga 0.73 0.30 -2.90; O 1.36 1.83 -2.08; O 1.95 -0.88 -2.32; O 0.76 1.16 3.03"}, "cell's_gap_eV": {"r²SCAN": 1.87, "HSE06": 2.9, "DD-PBE0": 4.09, "HISS": 3.84, "HSE06, relaxed": 2.98}, "calculated_static_permittivity_in_the_correction": 12.0, "charges": [{"charge": "+1", "starting_structures": "29", "hydrogen_is": "H on metal", "hydrogen": [{"nearest_O_Å": 2.514, "its_metals": "In at 1.79 Å (4 O), In at 1.97 Å (4 O)", "Bader_charge_e": -0.43}], "from_the_chosen_site_Å": 0.96, "film's_change": {"furthest_move": "O by 0.75 Å", "move_over_0.5_Å": "2 O", "bonds_broken": "1 In–O and 2 Mg–O", "bonds_made": "2 In–O"}, "atoms_within_3.5_Å_xyz": "H 0.00 0.00 0.00; In 1.27 1.21 0.34; In -0.27 -1.73 0.90; O -1.52 -1.85 -0.76; O -1.13 1.31 -1.86; Ga -1.61 -0.46 -1.96; O 1.81 -1.89 0.71; O 1.31 0.70 2.39; O 1.61 1.15 -2.12; O 0.11 3.03 -0.01; O -1.16 -1.13 2.63; Mg 2.35 -2.13 -1.20", "H's_wavenumbers_cm⁻¹": [1623, 984, 485], "formation_energy_eV": {"r²SCAN": 3.59, "HSE06": 3.57, "DD-PBE0": 4.07, "HISS": 4.08, "HSE06, relaxed": 3.62}, "of_which_the_images'_correction_in_r²SCAN_eV": 0.1, "to_add_for_a_free_energy_eV": {"for its O, against 0.2 bar of O₂": {"100 °C": -0.39}, "for its H, against 0.05 bar of H₂": {"100 °C": 0.3}, "note": "Those two gases can't be in equilibrium together. In H₂, water sets a far lower potential for O, which wasn't calculated."}}, {"charge": "0", "starting_structures": "10, of which 4 gave electrons to the conduction band", "hydrogen_is": "H on metal", "hydrogen": [{"nearest_O_Å": 2.568, "its_metals": "In at 1.86 Å (4 O), In at 2.04 Å (3 O)", "Bader_charge_e": -0.44}], "trapped_electrons": {"of_the_highest_filled_level": "In with 3 O has 33% (and gains 0.55 e)"}, "from_the_chosen_site_Å": 1.57, "film's_change": {"furthest_move": "O by 0.34 Å"}, "trapped_electrons'_Kohn–Sham_level_eV": {"r²SCAN": 0.1, "HSE06": -0.35, "DD-PBE0": -1.35, "HISS": -0.79, "HSE06, relaxed": -0.43}, "formation_energy_eV": {"r²SCAN": 4.4, "HSE06": 4.28, "DD-PBE0": 4.33, "HISS": 4.6, "HSE06, relaxed": 4.27}}, {"charge": "−1", "starting_structures": "82, of which 20 gave electrons to the conduction band, 6 trapped their charge elsewhere in the film and 4 went to another place or bonding", "hydrogen_is": "H on metal", "hydrogen": [{"nearest_O_Å": 2.443, "its_metals": "In at 1.85 Å (4 O), Mg at 2.00 Å (4 O)", "Bader_charge_e": -0.54}], "trapped_electrons": {"of_the_highest_filled_level": "In with 3 O has 34% (and gains 0.88 e), In with 4 O has 8% (and gains 0.33 e)", "closest_of_those_metals": "In–In at 3.02 Å, against 3.43 in the perfect film"}, "from_the_chosen_site_Å": 1.67, "film's_change": {"furthest_move": "O by 0.48 Å", "bonds_made": "1 Mg–O"}, "atoms_within_3.5_Å_xyz": "H 0.00 0.00 0.00; In -0.41 0.43 1.75; Mg 2.00 -0.04 -0.04; O -2.38 0.36 0.39; O 1.54 -1.82 -0.93; Ga -1.87 1.60 -0.86; O 1.74 0.15 1.97; O -0.79 1.18 -2.34; Ga -2.49 -1.40 -0.35; O 2.18 0.68 -1.91; O -1.25 -2.72 -0.03; O -0.15 -1.59 2.70; Mg -0.34 -2.47 -2.01; Ga 0.94 1.85 -2.50; O -2.40 -1.08 -2.15", "H's_wavenumbers_cm⁻¹": [1392, 1086, 514], "trapped_electrons'_Kohn–Sham_level_eV": {"r²SCAN": -0.41, "HSE06": -0.94, "DD-PBE0": -1.94, "HISS": -1.39, "HSE06, relaxed": -1.02}, "formation_energy_eV": {"r²SCAN": 4.59, "HSE06": 4.21, "DD-PBE0": 3.8, "HISS": 4.27, "HSE06, relaxed": 4.16}, "of_which_the_images'_correction_in_r²SCAN_eV": 0.11, "to_add_for_a_free_energy_eV": {"for its O, against 0.2 bar of O₂": {"100 °C": -0.39}, "for its H, against 0.05 bar of H₂": {"100 °C": 0.3}, "note": "Those two gases can't be in equilibrium together. In H₂, water sets a far lower potential for O, which wasn't calculated."}}], "level_(+1/−1)_from_the_conduction_edge_eV": {"r²SCAN": 0.5, "HSE06": 0.32, "DD-PBE0": -0.14, "HISS": 0.09, "HSE06, relaxed": 0.27}, "stable_charge_at_the_conduction_edge,_before_any_hop": {"r²SCAN": "+1", "HSE06": "+1", "DD-PBE0": "−1", "HISS": "+1", "HSE06, relaxed": "+1"}, "those_methods_agree_on_it": false, "formation_energy_of_this_site's_vacancy_with_no_H,_before_any_settling_elsewhere,_by_charge_eV": {"+2": {"r²SCAN": 4.58, "HSE06": 4.73, "DD-PBE0": 5.76, "HISS": 5.7, "HSE06, relaxed": 4.82}, "0": {"r²SCAN": 3.41, "HSE06": 3.18, "DD-PBE0": 3.25, "HISS": 3.55, "HSE06, relaxed": 3.17}}, "energy_of_filling_it_from_H₂,_for_each_H,_with_electrons_at_the_conduction_edge_eV": {"from charge 0 to +1": {"r²SCAN": 0.18, "HSE06": 0.39, "DD-PBE0": 0.82, "HISS": 0.53, "HSE06, relaxed": 0.44}, "from charge +2 to +1": {"r²SCAN": -1.0, "HSE06": -1.16, "DD-PBE0": -1.68, "HISS": -1.62, "HSE06, relaxed": -1.21}}, "notes": ["At charge 0, in r²SCAN, HSE06 and relaxed HSE06, the highest filled level lies over the conduction edge or within 0.6 eV of it, so in a larger cell the band may take its electrons.", "At charge −1, a start whose charge was trapped further off, and so doesn't count as this defect's, lay 0.2 eV lower in the search.", "At charge −1, a start in which the vacancy or its H went to another place or bonding lay 0.3 eV lower in the search."], "note_on_the_runs": "A run of rough relaxations has up to four, with the time of all and the steps of the longest.", "run_times": ["rough r²SCAN relaxations of a search, in our DFT code, 44 runs (154 atoms): 50 to 3,406 s each on 4 vCPUs (AMD EPYC, Intel Xeon).", "relaxations with a learned potential, and not DFT, 2 runs (154 atoms): 4 to 9 s each on one shared H100.", "r²SCAN relaxation and single point, in our DFT code, 5 runs (154 atoms): 197 to 464 s each on 8 vCPUs (AMD EPYC, Intel Xeon).", "single points in HSE06, DD-PBE0, HISS, with the search for lower states, in our DFT code, 3 runs (154 atoms): 489 to 3,576 s each on 16 vCPUs (AMD EPYC).", "HSE06 relaxation and single point, in our DFT code, 3 runs (154 atoms): 330 to 1,792 s each on 16 vCPUs (AMD EPYC).", "r²SCAN force constants by finite differences, in our DFT code, 3 runs (154 atoms): 215 to 272 s each on 8 vCPUs (AMD EPYC, Intel Xeon).", "the molecule O₂ in each method, in our DFT code (2 atoms): 476 s on 8 vCPUs (Intel Xeon).", "the molecule H₂ in each method, in our DFT code (2 atoms): 104 s on 8 vCPUs (AMD EPYC).", "single points in HSE06, DD-PBE0, HISS, with the search for lower states, in our DFT code (154 atoms): 39 s on one H100.", "HSE06 relaxation and single point, in our DFT code (154 atoms): 21 s on one H100.", "single points in r²SCAN, HSE06, DD-PBE0, HISS, with the search for lower states, in our DFT code (154 atoms): 97 s on one H100.", "single points in HSE06, with the search for lower states, in our DFT code (154 atoms): 34 s on one H100."]}